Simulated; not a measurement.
{"formula": "Sr2Mn3(HPO4)2(PO4)2", "space_group": "P2_1/c", "property": "surface energy and band edges", "of": {"face": "(0 1 1)", "termination": "half a plane of O, with half a plane of O at 0.50 Å, Mn at 0.85 Å, P at 0.98 Å, O at 1.06 Å, O at 1.68 Å, half a plane of O at 1.82 Å, O at 2.00 Å, half a plane of O at 2.35 Å and SrPO at 2.52 Å beneath it as cut"}, "method": {"name": "r²SCAN+U (U = 1.7 eV on Mn) on a slab", "program": "dft"}, "notes": ["The cut isn't flat, but goes round some atoms.", "With a U, the d or f electrons at a face may have several states, and no other was sought.", "The slab is bare and stoichiometric. A learned potential (PET-OMat) chose its cut and starting positions, from which r²SCAN+U relaxed it, with its middle held.", "The remaining notes are on the crystal's structure and ground state.", "In our tests on oxides of divalent Mn or Ni, the gap in r²SCAN with a U was mostly too narrow, by up to 1.8 eV.", "r²SCAN+U can choose the wrong magnetic order, or give one to a crystal that really has none."], "caution": "Some of these results are doubtful; see the notes after them.", "values": {"surface_energy_J_per_m2": null, "ionisation_energy_eV": null, "electron_affinity_eV": null}, "structure": {"cell": {"a": 7.86, "b": 8.758, "c": 9.655, "beta": 101.67}, "sites": [["Sr", "4e", 0.4265, 0.0231, 0.2662], ["Mn", "2a", 0, 0, 0], ["Mn", "4e", 0.106, 0.6437, 0.0952], ["H", "4e", 0.3954, 0.1575, 0.9285], ["P", "4e", 0.144, 0.2029, 0.7305], ["P", "4e", 0.3503, 0.7155, 0.438], ["O", "4e", 0.0601, 0.1799, 0.8601], ["O", "4e", 0.063, 0.0945, 0.6091], ["O", "4e", 0.1205, 0.1293, 0.1849], ["O", "4e", 0.2427, 0.6246, 0.5244], ["O", "4e", 0.299, 0.6965, 0.2783], ["O", "4e", 0.3419, 0.1715, 0.7746], ["O", "4e", 0.3513, 0.6167, 0.9855], ["O", "4e", 0.4563, 0.1547, 0.0331]], "relaxed_in": "r²SCAN+U (U = 1.7 eV on Mn)", "starting_structure": "a measured one from the Crystallography Open Database", "slab": {"atoms": 162, "thickness_A": 19.3, "surface_cell": {"a": 7.86, "b": 13.04, "gamma": 81.4}}}, "ground_state": {"method": "r²SCAN+U", "program": "dft", "energy_above_hull_meV_per_atom": 0, "magnetic_order": "antiferromagnetic"}, "notes_on_the_results": {"notes": ["More than 3.5 Å below the face, neighbouring atoms move 0.5 Å against each other as the slab relaxes, so it may no longer be a piece of this crystal. So its figures are unreliable, and none is given as a value.", "The cut breaks 9.9 Mn–O (2.12 to 2.46 Å) and 7.9 Sr–O (2.58 to 3.04 Å) bonds per nm², besides 2.0 H–O (1.47 Å) contacts, for the two new faces together.", "The remaining notes are on the crystal's structure and ground state.", "In rougher runs, whose k-points may differ, another magnetic order lies only 2.7 meV per Mn above the one that is given, and has a gap in r²SCAN+U that is about 0.4 eV narrower."], "on_the_method": {"known_error": "None applies, since it gives no value."}}, "run_times": {"this_property": ["The learned potential PET-OMat, first guess at the structure, which DFT may not use (54 atoms): 17 s on 4 vCPUs (AMD EPYC).", "The learned potential PET-OMat, screening and relaxations of candidate slabs, 8 runs: from 9 s (at most 96 atoms) to 26 min (at most 200 atoms, 12 faces) on 16 vCPUs (AMD EPYC), summing to 47 min.", "r²SCAN+U relaxation in a fixed cell, 7 runs (spin-polarised, cell with vacuum): from 2.5 min (108 atoms, 6 k-points, 8 steps) to 14 min (162 atoms, 4 k-points, 14 steps) on 16 vCPUs, summing to 37 min.", "r²SCAN+U single point, 14 runs (spin-polarised): from 22 s (54 atoms, 24 k-points) to 5.5 min (162 atoms, 9 k-points, cell with vacuum) on 16 vCPUs, summing to 33 min.", "r²SCAN+U single point with band energies, 5 runs (spin-polarised): from 19 s (54 atoms, 12 k-points, bands at 1 k-point) to 20 min (162 atoms, 6 k-points, bands at 17 k-points, cell with vacuum) on 16 vCPUs (Intel Xeon), summing to 47 min.", "HSE06 single point with band energies (54 atoms, 12 k-points, bands at 1 k-point, spin-polarised): 96 s on 32 vCPUs (Intel Xeon).", "HSE06 single point, 2 runs (108 atoms, 4 k-points, spin-polarised, cell with vacuum): 11 to 16 min each on 16 vCPUs (Intel Xeon).", "Together these used 52 vCPU-hours.", "These runs were for 5 cuts of its faces together."]}}